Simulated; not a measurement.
{"series": "Core levels after adsorption of the compounds MMe3 on amorphous Si₃N₄ with 4.3 NH₂ and 4.3 NH per nm²", "what_changes": "the central atom M", "about": "These values are gathered from the members' own records, and the series may have further members that aren't given here. A pair of members is compared in the methods that have both. The methods disagree on it if two put it in opposite orders, each by more than any stated margin, and it's otherwise too close to tell if one is within that margin. Signs are counted likewise. A percentage is null where the mean size is within the margin. Agreement between methods doesn't show that they're right.", "quantities": [{"quantity": "shift of the named atom's line from the free molecule's, in eV", "methods_and_checks": ["Plane-wave PAW DFT in VASP 6.6.1, as the difference of total energies with and without a core hole, corrected on a surface for the hole's periodic images. Each functional takes the same structure, which r²SCAN+rVV10 in our DFT code relaxed, mostly from a learned potential's proposal. Each element's binding energies are tied to one measured line, so the functionals' agreement on their size shows little, and it's their changes between members that test them. The runs have a frozen core, and on our test molecules r²SCAN's 2p shifts of Al, Si, P and S were on average 6 to 7% larger than all-electron PySCF's, by up to 0.6 eV, and some metals' were off by as large a share or more. A small shift whose initial- and final-state parts nearly cancel can be off by a larger one. A member with unlike atoms of an element gives the sort that its note names. Unless the quantity names an element, that atom can be of another element from one member to the next, as the one that binds comes first. Outside metals each face has its own zero, its vacuum level, so a change of binding energy between faces includes that of their potentials, and spectra wouldn't show it as it stands. Members can differ in their site and coverage, and their own records have the known errors."], "members": [{"member": "AlMe3", "note": "2p3/2 of Al in AlMe3, bonded to 3 C, and to N of the surface; counted from free AlMe3's Al bonded to 3 C; its sort is unchecked against measurements", "r²SCAN": -3.06, "HSE06": -3.11, "PBEsol": -3.12}, {"member": "GaMe3", "note": "2p3/2 of Ga in GaMe3, bonded to 3 C, and to N of the surface; counted from free GaMe3's Ga bonded to 3 C; its sort is unchecked against measurements", "r²SCAN": -2.92, "HSE06": -2.93, "PBEsol": -2.95}, {"member": "InMe3", "note": "3d5/2 of In in InMe3, bonded to 3 C, and to N of the surface; counted from free InMe3's In bonded to 3 C; its sort is unchecked against measurements", "r²SCAN": -2.62, "HSE06": -2.63, "PBEsol": -2.65}], "agreement": {"margin": 0.1, "all methods": {"on_each_member's_sign": {"agree": 3, "disagree": 0}, "on_each_pair's_order": {"agree": 3, "disagree": 0}}, "HSE06 against r²SCAN": {"on_each_member's_sign": {"agree": 3, "disagree": 0}, "on_each_pair's_order": {"agree": 3, "disagree": 0}, "mean_difference": -0.0233, "mean_absolute_difference_as_percent_of_the_mean_size": 0.8, "mean_absolute_difference_in_changes_between_members_as_percent_of_their_mean_size": 9.1}, "PBEsol against r²SCAN": {"on_each_member's_sign": {"agree": 3, "disagree": 0}, "on_each_pair's_order": {"agree": 3, "disagree": 0}, "mean_difference": -0.04, "mean_absolute_difference_as_percent_of_the_mean_size": 1.4, "mean_absolute_difference_in_changes_between_members_as_percent_of_their_mean_size": 6.8}}}, {"quantity": "C 1s binding energy from the clean face's vacuum level, in eV", "methods_and_checks": ["Plane-wave PAW DFT in VASP 6.6.1, as the difference of total energies with and without a core hole, corrected on a surface for the hole's periodic images. Each functional takes the same structure, which r²SCAN+rVV10 in our DFT code relaxed, mostly from a learned potential's proposal. Each element's binding energies are tied to one measured line, so the functionals' agreement on their size shows little, and it's their changes between members that test them. The runs have a frozen core, and on our test molecules r²SCAN's 2p shifts of Al, Si, P and S were on average 6 to 7% larger than all-electron PySCF's, by up to 0.6 eV, and some metals' were off by as large a share or more. A small shift whose initial- and final-state parts nearly cancel can be off by a larger one. A member with unlike atoms of an element gives the sort that its note names. Unless the quantity names an element, that atom can be of another element from one member to the next, as the one that binds comes first. Outside metals each face has its own zero, its vacuum level, so a change of binding energy between faces includes that of their potentials, and spectra wouldn't show it as it stands. Members can differ in their site and coverage, and their own records have the known errors."], "members": [{"member": "AlMe3", "note": "1s of C in AlMe3, bonded to 3 H and Al; its sort is unchecked against measurements", "r²SCAN": 287.02, "HSE06": 287.02, "PBEsol": 287.07}, {"member": "GaMe3", "note": "1s of C in GaMe3, bonded to 3 H and Ga; its sort is unchecked against measurements", "r²SCAN": 287.3, "HSE06": 287.3, "PBEsol": 287.36}, {"member": "InMe3", "note": "1s of C in InMe3, bonded to 3 H and In; its sort is unchecked against measurements", "r²SCAN": 287.34, "HSE06": 287.36, "PBEsol": 287.42}], "agreement": {"margin": 0.1, "all methods": {"on_each_member's_sign": {"agree": 3, "disagree": 0}, "on_each_pair's_order": {"agree": 2, "disagree": 0, "too_close_to_tell": 1}}, "HSE06 against r²SCAN": {"on_each_member's_sign": {"agree": 3, "disagree": 0}, "on_each_pair's_order": {"agree": 2, "disagree": 0, "too_close_to_tell": 1}, "mean_difference": 0.00667, "mean_absolute_difference_as_percent_of_the_mean_size": 0.0, "mean_absolute_difference_in_changes_between_members_as_percent_of_their_mean_size": 6.3}, "PBEsol against r²SCAN": {"on_each_member's_sign": {"agree": 3, "disagree": 0}, "on_each_pair's_order": {"agree": 2, "disagree": 0, "too_close_to_tell": 1}, "mean_difference": 0.0633, "mean_absolute_difference_as_percent_of_the_mean_size": 0.0, "mean_absolute_difference_in_changes_between_members_as_percent_of_their_mean_size": 9.4}}}, {"quantity": "shift from the substrate's own line, of a surface atom that the species has changed, in eV", "methods_and_checks": ["Plane-wave PAW DFT in VASP 6.6.1, as the difference of total energies with and without a core hole, corrected on a surface for the hole's periodic images. Each functional takes the same structure, which r²SCAN+rVV10 in our DFT code relaxed, mostly from a learned potential's proposal. Each element's binding energies are tied to one measured line, so the functionals' agreement on their size shows little, and it's their changes between members that test them. The runs have a frozen core, and on our test molecules r²SCAN's 2p shifts of Al, Si, P and S were on average 6 to 7% larger than all-electron PySCF's, by up to 0.6 eV, and some metals' were off by as large a share or more. A small shift whose initial- and final-state parts nearly cancel can be off by a larger one. A member with unlike atoms of an element gives the sort that its note names. Unless the quantity names an element, that atom can be of another element from one member to the next, as the one that binds comes first. Outside metals each face has its own zero, its vacuum level, so a change of binding energy between faces includes that of their potentials, and spectra wouldn't show it as it stands. Members can differ in their site and coverage, and their own records have the known errors."], "members": [{"member": "AlMe3", "note": "1s of surface N bonded to 2 H and Si, and to Al of the species; its sort is unchecked against measurements", "r²SCAN": 2.28, "HSE06": 2.26, "PBEsol": 2.06}, {"member": "GaMe3", "note": "1s of surface N bonded to 2 H and Si, and to Ga of the species; its sort is unchecked against measurements", "r²SCAN": 2.01, "HSE06": 1.99, "PBEsol": 1.82}, {"member": "InMe3", "note": "1s of surface N bonded to 2 H and Si, and to In of the species; its sort is unchecked against measurements", "r²SCAN": 1.83, "HSE06": 1.8, "PBEsol": 1.64}], "agreement": {"margin": 0.1, "all methods": {"on_each_member's_sign": {"agree": 3, "disagree": 0}, "on_each_pair's_order": {"agree": 3, "disagree": 0}}, "HSE06 against r²SCAN": {"on_each_member's_sign": {"agree": 3, "disagree": 0}, "on_each_pair's_order": {"agree": 3, "disagree": 0}, "mean_difference": -0.0233, "mean_absolute_difference_as_percent_of_the_mean_size": 1.1, "mean_absolute_difference_in_changes_between_members_as_percent_of_their_mean_size": 2.2}, "PBEsol against r²SCAN": {"on_each_member's_sign": {"agree": 3, "disagree": 0}, "on_each_pair's_order": {"agree": 3, "disagree": 0}, "mean_difference": -0.2, "mean_absolute_difference_as_percent_of_the_mean_size": 9.8, "mean_absolute_difference_in_changes_between_members_as_percent_of_their_mean_size": 6.7}}}]}